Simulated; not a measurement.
{"material": "amorphous SiO₂/largely crystalline HfO₂ with an oxide layer of 75% B and 25% La", "family": "dipole layers between amorphous silica and largely crystalline hafnia", "design": {"dopant": "B", "codopant": "La", "share": 25}, "added_cations_1e14_per_cm2": {"B": 5.44, "La": 1.81}, "method": "Learned potentials made this structure. NEP89 quenched the two films, and PET-MAD relaxed them, and then, with every mass set to 25 u, melted the middle of the stack at 5000 K, held it at 3200 K for 4.5 ps, cooled it to 1400 K in 9 ps and then to 100 K, and relaxed it. r²SCAN at 500 eV (PAW, Γ point, dipole correction) then relaxed it for up to 12 steps, towards 0.12 eV/Å. Atoms tagged 0 stayed where the potentials put them, and those tagged 2 moved as one body. The undoped stacks' and crystalline oxides' values were calculated beforehand in the DFT code, with the same PAW files. A threshold shift is the vacuum step of a blank, which is the same stack with a layer of HfO₂, less this stack's.", "check_against_measurements": "This method missed its check: for six elements, differences between mean shifts were 0.32 V off, where 0.25 was allowed and predicting no change gives 0.44. That supports a large change's direction, and not its size. The other quantities are unchecked.", "limits": "There is no silicon channel, gate metal or fixed charge, and the layer was put at the interface by hand. The potentials have no explicit long-range electrostatics. PET-MAD's energies favour large dipoles more than r²SCAN's do, so it probably exaggerates differences between layers. The slab's free faces can set its gap. The melt's height is fixed by an assumed volume for each oxide, which the added thickness mostly repeats.", "note": "This is one small glass. Its step scatters from glass to glass by 0.6 to 1.2 V, depending on the layer, so only the mean of many is a prediction. A state's shares are as the DFT code divides it among the atoms, and another division would give other shares.", "zero_of_the_shifts": "The blank only adds HfO₂ to HfO₂, which should shift nothing, yet its vacuum step lies 0.26 ± 0.05 V from that of the stack with no layer, for an unknown cause. So the zero of these shifts is unsure by about that much, and those from the blank were mostly more negative than the measured ones.", "threshold_shift_of_all_cells_V": {"mean": -0.348, "standard_error": 0.078, "cells": 126, "mean_from_the_stack_with_no_layer": -0.085}, "r2SCAN": {"vacuum_step_hafnia_less_silica_eV": -1.361, "slab_gap_eV": 4.071, "highest_filled_state_shares": {"O": 0.94, "Si": 0.0, "Hf": 0.06, "La": 0.0, "B": 0.0}, "lowest_empty_state_shares": {"O": 0.4, "Si": 0.0, "Hf": 0.57, "La": 0.03, "B": 0.0}, "threshold_shift_V": 0.393, "largest_force_left_eV_per_angstrom": 0.223, "dopants": {"B": {"effective_coordination_number": 2.94, "oxygen_bond_angstrom": 1.365, "share_of_its_oxygens_on_Si": 0.53, "share_of_its_oxygens_on_Hf": 0.33}, "La": {"effective_coordination_number": 3.97, "oxygen_bond_angstrom": 2.351, "share_of_its_oxygens_on_Si": 0.38, "share_of_its_oxygens_on_Hf": 0.5}}, "Si_O_Si_bridges": 40, "oxygens_on_one_Si": 16, "O_O_bonds": 0}, "structure_from_the_learned_potentials": {"cell_angstrom": [10.5, 10.5, 29.0], "elements": "O O O Si O O Si O O Si Si Si O O Si Si O Si O Si O Si Si Si O O Si O Si O O O Si Si O O Si O O Si O O Si O O O O O O O O O O Si O Si Si O O Si O O O O O O O O Si O O O O Hf Hf O O O O O O O O Hf Hf O O Hf O O O Hf O O O O Hf Hf O O O O Hf O Hf O O O Hf O Hf Hf O O O O O Hf Hf Hf O O O Hf Hf O O Hf O Hf O O O Hf O Hf O O O O Hf O Hf O O La B O O B B O B O O B O O O O La O B O", "tags": "01101111001111000100001000001101110101111011110100001100111001111000101021211221222121121211111111222211122221221211122112212211122222112112221111111111111111111111", "positions_angstrom": [[9.99, 1.163, 5.442], [6.942, 1.249, 10.86], [5.488, 10.483, 12.299], [6.334, 0.602, 7.231], [10.148, 8.231, 9.41], [9.445, 4.739, 12.459], [8.94, 3.647, 11.388], [10.436, 9.087, 11.795], [8.33, 4.993, 7.934], [7.31, 4.896, 9.198], [10.33, 2.193, 9.385], [5.484, 7.301, 9.788], [8.11, 9.426, 10.67], [2.066, 7.544, 11.046], [10.016, 8.405, 7.822], [2.273, 7.023, 7.052], [2.165, 5.665, 6.153], [9.451, 6.29, 12.836], [5.89, 4.426, 8.518], [10.462, 2.546, 6.231], [2.137, 4.033, 8.223], [7.879, 7.685, 6.008], [8.625, 1.906, 16.701], [8.198, 4.75, 6.317], [9.816, 9.944, 7.321], [5.176, 10.099, 6.679], [4.969, 8.501, 6.901], [7.59, 0.715, 6.213], [6.563, 0.617, 15.185], [7.572, 4.161, 10.611], [8.616, 7.689, 7.446], [5.076, 1.142, 14.762], [1.171, 8.084, 12.28], [9.33, 8.408, 10.786], [2.608, 6.528, 8.576], [9.838, 3.585, 10.023], [9.007, 10.452, 5.996], [8.588, 3.142, 17.718], [4.326, 6.286, 10.332], [7.841, 0.327, 9.926], [2.007, 4.929, 10.568], [3.49, 7.952, 6.457], [5.478, 8.87, 12.526], [8.874, 7.045, 11.494], [9.306, 0.986, 9.711], [5.077, 6.293, 19.65], [8.546, 9.016, 5.244], [3.561, 3.987, 13.128], [6.987, 0.029, 8.596], [0.841, 7.789, 7.101], [8.214, 6.169, 5.474], [1.482, 3.083, 5.87], [5.646, 8.293, 11.042], [3.916, 2.659, 12.306], [6.249, 7.796, 6.163], [5.566, 3.624, 7.119], [2.722, 6.335, 10.166], [6.854, 6.469, 9.531], [1.342, 2.152, 9.966], [2.477, 4.132, 6.638], [10.492, 2.224, 7.813], [9.084, 2.271, 12.201], [6.658, 8.365, 13.502], [3.519, 2.879, 10.727], [4.112, 8.472, 13.288], [5.664, 2.043, 7.431], [4.088, 3.887, 6.49], [4.992, 8.235, 8.49], [2.282, 3.495, 9.82], [6.736, 4.058, 6.07], [0.493, 6.808, 13.015], [9.41, 3.754, 5.887], [3.642, 0.56, 21.742], [8.392, 0.647, 19.606], [2.23, 5.817, 22.227], [1.128, 10.272, 17.438], [10.284, 7.31, 18.288], [8.85, 2.318, 23.706], [8.852, 9.314, 23.707], [8.216, 5.714, 19.893], [1.114, 0.567, 21.941], [6.366, 4.068, 21.942], [0.793, 9.318, 23.753], [8.824, 7.592, 19.627], [10.146, 0.566, 23.334], [5.496, 4.685, 17.61], [2.376, 7.844, 18.098], [2.231, 9.317, 22.227], [6.482, 9.719, 16.074], [8.851, 5.818, 23.709], [2.402, 1.875, 19.992], [1.15, 0.371, 19.489], [7.562, 9.198, 20.091], [7.99, 8.214, 17.782], [4.667, 8.362, 17.569], [6.528, 6.43, 16.118], [3.788, 7.78, 19.637], [7.587, 7.949, 15.146], [8.894, 7.561, 21.749], [3.6, 9.315, 23.7], [8.894, 0.562, 21.75], [0.792, 2.318, 23.754], [3.057, 9.339, 16.904], [7.723, 2.42, 20.211], [4.202, 4.529, 19.423], [6.366, 0.569, 21.941], [3.641, 4.064, 21.743], [1.113, 4.067, 21.939], [4.894, 7.567, 23.328], [2.674, 7.948, 15.261], [7.482, 9.318, 22.234], [2.229, 2.318, 22.226], [4.979, 9.378, 19.874], [6.04, 2.317, 23.755], [2.298, 9.389, 20.187], [3.006, 5.742, 14.478], [2.332, 3.495, 15.135], [4.893, 0.566, 23.327], [10.146, 4.066, 23.333], [9.912, 9.154, 17.289], [4.991, 2.774, 19.728], [1.116, 7.566, 21.94], [6.367, 7.568, 21.943], [9.079, 3.818, 19.53], [4.894, 4.067, 23.328], [6.041, 5.817, 23.756], [10.168, 1.812, 19.517], [6.292, 9.305, 18.214], [6.421, 0.672, 18.756], [7.481, 2.318, 22.233], [3.599, 2.315, 23.697], [3.601, 5.818, 23.698], [0.794, 5.816, 23.753], [10.146, 7.566, 23.332], [3.556, 0.492, 17.938], [1.435, 6.007, 18.231], [3.643, 7.563, 21.742], [9.345, 8.985, 15.423], [0.234, 4.448, 18.611], [8.891, 4.065, 21.75], [7.481, 5.818, 22.235], [6.04, 9.319, 23.754], [4.405, 0.935, 19.716], [2.823, 4.426, 17.978], [1.428, 6.124, 16.219], [9.744, 0.691, 13.572], [3.89, 0.758, 14.23], [9.91, 1.924, 15.703], [3.275, 10.149, 14.886], [6.004, 1.157, 11.832], [6.002, 5.554, 16.873], [3.255, 1.385, 13.188], [2.932, 4.367, 14.292], [8.809, 0.442, 17.539], [5.498, 2.348, 12.265], [2.33, 6.556, 15.32], [1.835, 9.098, 13.32], [2.469, 5.964, 20.057], [7.158, 1.852, 16.044], [9.954, 9.598, 19.476], [1.437, 2.865, 17.016], [8.632, 6.587, 14.169], [3.016, 8.864, 14.065], [7.633, 0.384, 14.004]]}, "structure_after_r2SCAN": {"cell_angstrom": [10.5, 10.5, 29.0], "elements": "O O O Si O O Si O O Si Si Si O O Si Si O Si O Si O Si Si Si O O Si O Si O O O Si Si O O Si O O Si O O Si O O O O O O O O O O Si O Si Si O O Si O O O O O O O O Si O O O O Hf Hf O O O O O O O O Hf Hf O O Hf O O O Hf O O O O Hf Hf O O O O Hf O Hf O O O Hf O Hf Hf O O O O O Hf Hf Hf O O O Hf Hf O O Hf O Hf O O O Hf O Hf O O O O Hf O Hf O O La B O O B B O B O O B O O O O La O B O", "tags": "01101111001111000100001000001101110101111011110100001100111001111000101021211221222121121211111111222211122221221211122112212211122222112112221111111111111111111111", "positions_angstrom": [[9.99, 1.163, 5.442], [7.023, 1.427, 10.743], [5.563, 10.714, 12.21], [6.334, 0.602, 7.231], [10.167, 8.272, 9.407], [9.54, 4.96, 12.431], [9.081, 3.867, 11.33], [10.564, 9.268, 11.727], [8.33, 4.993, 7.934], [7.31, 4.896, 9.198], [10.358, 2.329, 9.385], [5.541, 7.362, 9.792], [8.193, 9.579, 10.676], [2.131, 7.672, 10.974], [10.016, 8.405, 7.822], [2.273, 7.023, 7.052], [2.165, 5.665, 6.153], [9.566, 6.505, 12.864], [5.89, 4.426, 8.518], [10.462, 2.546, 6.231], [2.137, 4.033, 8.223], [7.879, 7.685, 6.008], [8.855, 2.432, 16.427], [8.198, 4.75, 6.317], [9.816, 9.944, 7.321], [5.176, 10.099, 6.679], [4.969, 8.501, 6.901], [7.59, 0.715, 6.213], [6.783, 1.115, 14.985], [7.645, 4.246, 10.626], [8.616, 7.689, 7.446], [5.245, 1.566, 14.649], [1.302, 8.275, 12.215], [9.41, 8.566, 10.791], [2.608, 6.528, 8.576], [9.916, 3.797, 9.912], [9.007, 10.452, 5.996], [9.012, 3.704, 17.404], [4.366, 6.387, 10.368], [7.892, 0.433, 9.869], [2.037, 5.018, 10.583], [3.49, 7.952, 6.457], [5.669, 9.094, 12.424], [8.929, 7.256, 11.561], [9.338, 1.111, 9.671], [5.39, 6.815, 19.389], [8.546, 9.016, 5.244], [3.838, 4.382, 12.871], [6.987, 0.029, 8.596], [0.841, 7.789, 7.101], [8.214, 6.169, 5.474], [1.482, 3.083, 5.87], [5.798, 8.427, 10.974], [4.099, 2.973, 12.15], [6.249, 7.796, 6.163], [5.566, 3.624, 7.119], [2.768, 6.414, 10.165], [6.872, 6.481, 9.519], [1.348, 2.269, 10.03], [2.477, 4.132, 6.638], [10.492, 2.224, 7.813], [9.327, 2.475, 12.049], [6.9, 8.718, 13.405], [3.632, 3.032, 10.586], [4.324, 8.648, 13.179], [5.664, 2.043, 7.431], [4.088, 3.887, 6.49], [4.992, 8.235, 8.49], [2.302, 3.593, 9.811], [6.736, 4.058, 6.07], [0.612, 7.035, 13.003], [9.41, 3.754, 5.887], [4.06, 1.198, 21.52], [8.878, 1.269, 19.37], [2.647, 6.455, 22.005], [1.465, 10.751, 17.043], [10.673, 7.934, 18.047], [9.268, 2.956, 23.485], [9.27, 9.952, 23.486], [8.519, 6.372, 19.706], [1.532, 1.205, 21.72], [6.783, 4.706, 21.72], [1.21, 9.956, 23.532], [9.244, 8.225, 19.402], [10.564, 1.204, 23.112], [5.753, 5.079, 17.416], [2.759, 8.372, 17.878], [2.648, 9.954, 22.006], [6.789, 10.24, 15.904], [9.269, 6.456, 23.487], [2.824, 2.507, 19.832], [1.68, 1.002, 19.11], [8.013, 9.834, 19.858], [8.339, 8.742, 17.558], [5.022, 9.02, 17.425], [6.687, 6.983, 16.066], [4.189, 8.374, 19.421], [7.836, 8.384, 15.059], [9.311, 8.199, 21.528], [4.018, 9.952, 23.478], [9.312, 1.2, 21.529], [1.209, 2.956, 23.533], [3.376, 9.857, 16.688], [8.143, 3.019, 19.977], [4.488, 5.036, 19.249], [6.784, 1.207, 21.72], [4.058, 4.702, 21.522], [1.53, 4.705, 21.717], [5.311, 8.205, 23.107], [2.9, 8.305, 15.152], [7.9, 9.956, 22.013], [2.646, 2.956, 22.005], [5.406, 9.961, 19.713], [6.457, 2.955, 23.534], [2.684, 9.994, 19.965], [3.203, 6.178, 14.183], [2.347, 3.978, 14.684], [5.311, 1.204, 23.106], [10.564, 4.704, 23.111], [10.24, 9.732, 17.025], [5.402, 3.349, 19.589], [1.533, 8.204, 21.719], [6.784, 8.206, 21.722], [9.314, 4.504, 19.293], [5.311, 4.704, 23.106], [6.458, 6.454, 23.534], [10.616, 2.391, 19.137], [6.697, 9.913, 18.044], [6.784, 1.28, 18.548], [7.898, 2.956, 22.012], [4.016, 2.953, 23.476], [4.018, 6.456, 23.477], [1.211, 6.454, 23.532], [10.563, 8.204, 23.111], [3.693, 0.994, 17.881], [1.813, 6.596, 18.105], [4.06, 8.2, 21.521], [9.598, 9.46, 15.168], [0.447, 5.2, 18.479], [9.308, 4.703, 21.529], [7.899, 6.456, 22.014], [6.458, 9.957, 23.533], [4.801, 1.515, 19.535], [3.051, 4.934, 17.851], [1.722, 6.421, 16.054], [9.966, 0.918, 13.431], [4.116, 1.108, 14.046], [10.091, 2.4, 15.378], [3.561, 10.452, 14.641], [6.115, 1.377, 11.735], [6.219, 6.029, 16.754], [3.417, 1.752, 13.063], [3.095, 4.812, 13.941], [9.087, 0.988, 17.279], [5.66, 2.598, 12.14], [2.578, 6.92, 15.13], [2.052, 9.322, 13.16], [2.83, 6.584, 19.879], [7.369, 2.378, 15.825], [10.396, 10.223, 19.179], [1.308, 3.787, 16.587], [8.808, 6.858, 14.226], [3.244, 9.124, 13.912], [7.772, 0.853, 13.759]]}, "run_times": ["melt and quench of 2 cells with the learned potential PET-MAD, 64 runs (164 atoms): 2,804 to 8,060 s each on 4 vCPUs (AMD EPYC, Intel Xeon).", "r²SCAN relaxation, 128 runs (164 atoms): 140 to 1,223 s each on 16 vCPUs (AMD EPYC, Intel Xeon).", "HSE06 single point, 4 runs (164 atoms): 433 to 554 s each on 16 vCPUs (AMD EPYC)."]}